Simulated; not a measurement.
{"formula": "GaHfTe", "space_group": "P4/nmm", "property": "plasma frequency and Fermi velocity", "method": {"name": "r²SCAN", "program": "The DFT code and BoltzTraP2 26.3.1", "known_error": "In our tests on 28 metals, its plasma frequencies missed the measured ones by 13% in the median and were mostly too high, most of all in the magnets Fe and FeSn, at 1.7 and 2.6 times the measured."}, "notes": ["BoltzTraP2 interpolated the bands from 164 irreducible k-points. The sums over the Fermi surface are at 300 K, without spin–orbit coupling. The plasma frequency is Drude's, unscreened. All electrons are taken to have one mean free path λ, which isn't calculated. Correlations that make electrons heavier are left out."], "structure": {"origin_choice": 2, "cell": {"a": 3.838, "c": 8.732}, "sites": [["Ga", "2a", 0.75, 0.25, 0], ["Hf", "2c", 0.25, 0.25, 0.2526], ["Te", "2c", 0.25, 0.25, 0.6257]], "relaxed_in": "r²SCAN", "starting_structure": "a calculated one from the Alexandria database"}, "values": {"plasma_frequency_eV": 4.63, "rms_fermi_velocity_1e5_m_per_s": 6.57, "resistivity_times_mean_free_path_1e-16_ohm_m2": 16.7, "lowest_plasma_frequency_eV": 2.71, "highest_plasma_frequency_eV": 5.34, "resistivity_times_mean_free_path_along_best_axis_1e-16_ohm_m2": 13.1, "resistivity_times_mean_free_path_along_worst_axis_1e-16_ohm_m2": 36.8}, "ground_state": {"method": "r²SCAN", "program": "dft", "energy_above_hull_meV_per_atom": 120, "magnetic_order": "none"}, "notes_on_the_results": {"notes": ["The plasma frequency is 5.34 eV in the ab plane and 2.71 along c, with a root mean square of 4.63. On their own k-mesh, these sums have 0.41 states per eV and atom at the Fermi level.", "The resistivity times λ is 13.1 × 10⁻¹⁶ Ω m² in the ab plane and 36.8 along c, with a harmonic mean of 16.7."]}, "run_times": {"this_property": ["r²SCAN single point with band energies, 2 runs (6 atoms, 384 k-points): 21 s (bands at 72 k-points) and 33 s (bands at 164 k-points) on 4 vCPUs (Intel Xeon).", "r²SCAN single point with band energies (6 atoms, 384 k-points, bands at 320 k-points): 17 s on 16 vCPUs (Intel Xeon).", "BoltzTraP2, band interpolation and Boltzmann transport, 2 runs (6 atoms, 4 bands): 4 s (72 irreducible k-points) and 5 s (164 irreducible k-points) on 4 vCPUs (AMD EPYC).", "Together these used 8.7 vCPU-minutes."]}}